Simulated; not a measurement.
{"formula": "Ca5Ag2N2", "space_group": "C2/m", "property": "relaxed structure and formation energy", "method": {"name": "r²SCAN+rVV10", "program": "dft"}, "notes": ["A learned potential took the relaxation's first steps, and DFT finished it. No distortion of lower symmetry was looked for, except any that an order of spins or orbitals brings, so the crystal may be unstable against one.", "The hull is built from a list of measured and predicted phases of these elements, in the same method. Most of those were relaxed by a learned potential and then loosely by DFT, which in a few left the potential's cell as it was.", "In our tests the cohesive energies of 22 transition metals missed by 0.4 eV per atom on average, and a compound carries its elements' errors in proportion.", "The states at the Fermi level are averaged over about 0.1 eV.", "A label such as Ca1 counts that element's sites, in the structure's order.", "The formation energy is relative to fcc Ca, fcc Ag and N₂ molecules.", "Our list of phases has no other structure of this formula, so none was compared."], "structure": {"cell": {"a": 14.441, "b": 4.509, "c": 6.901, "beta": 95.25}, "sites": [["Ca", "2a", 0, 0, 0], ["Ca", "4i", 0.1316, 0, 0.5893], ["Ca", "4i", 0.3229, 0, 0.9808], ["Ag", "4i", 0.4743, 0, 0.6806], ["N", "4i", 0.1578, 0, 0.9071]], "relaxed_in": "r²SCAN+rVV10", "before_relaxation": {"source": "a calculated one from the Alexandria database", "space_group": "C2/m", "cell": {"a": 14.526, "b": 4.546, "c": 7.1, "beta": 95.55}, "sites": [["Ca", "2a", 0, 0, 0], ["Ca", "4i", 0.1312, 0, 0.5974], ["Ca", "4i", 0.3231, 0, 0.9832], ["Ag", "4i", 0.4715, 0, 0.6785], ["N", "4i", 0.1578, 0, 0.9078]]}}, "values": {"formation_energy_eV_per_atom": -0.563, "energy_above_hull_meV_per_atom": 142, "cohesive_energy_eV_per_atom": 3.56, "band_gap_eV": 0.0, "states_at_fermi_level_per_eV_per_atom": 0.25, "unenhanced_sommerfeld_coefficient_mJ_per_K2_per_mol_of_atoms": 0.59, "density_g_per_cm3": 3.3, "volume_Å3_per_atom": 24.86, "magnetic_order": "none", "dimensions_of_bonding": 3, "is_polar": false, "nearest_neighbours_Å": {"Ca–N": 2.19, "Ag–Ag": 2.66}, "neighbours": {"Ca1": "2 N at 2.42 Å (180° apart) and 4 Ag at 3.15 Å", "Ca2": "1 N at 2.19 Å and 4 Ag (2 at 3.22 and 2 at 3.30 Å)", "Ca3": "3 N at 2.39 Å, 2 Ca at 3.11 Å and 1 Ag at 3.15 Å", "Ag": "1 Ag at 2.66 Å and 7 Ca (3 at 3.15, 2 at 3.22 and 2 at 3.30 Å)", "N": "5 Ca (1 at 2.19, 3 at 2.39 and 1 at 2.42 Å) [NCa₅ square pyramid]"}, "lowest_mixture_of_other_formulas": [{"formula": "Ca2N", "space_group": "R-3m", "share_of_atoms": 0.667, "formation_energy_eV_per_atom": -0.931, "structure_is_from": "the Materials Project"}, {"formula": "CaAg2", "space_group": "Imma", "share_of_atoms": 0.333, "formation_energy_eV_per_atom": -0.254, "structure_is_from": "the Materials Project"}], "energy_above_that_mixture_meV_per_atom": 142}, "notes_on_the_results": {"notes": ["Through its 2 N, Ca1 shares corners with 8 Ca (Ca–N–Ca 90 to 152°). Through its 1 N, Ca2 shares corners with 4 Ca (Ca–N–Ca 101 to 109°). Through its 3 N, Ca3 shares edges with 2 Ca, and corners with 8 Ca (Ca–N–Ca 90 to 152°). That count leaves out Ag.", "No lower state came from starting with parallel or opposed spins.", "It has no gap, as the valence and conduction bands overlap, by at least 0.56 eV."], "on_the_method": {"known_error": "On compounds with a large volume per atom in our tests, it missed measured formation enthalpies by 0.06 eV per atom and volumes by 1.7% on average. Its competing phases and elements may have used any of our builds. Put on one zero, their energies agreed within 0.13 meV per atom in nine of ten, but about one magnetic run in fifty ended in another state."}}, "run_times": {"relaxation_and_ground_state": ["The learned potential PET-MAD, first guess at the structure, which DFT may not use (9 atoms): 14 s on 4 vCPUs (Intel Xeon).", "r²SCAN+rVV10 single point, 4 runs (9 atoms): from 12 s (162 k-points, light settings) to 29 s (50 k-points, spin-polarised) on 4 vCPUs (AMD EPYC), summing to 75 s.", "r²SCAN+rVV10 single point, 8 runs: from 9 s (9 atoms, 162 k-points, spin-polarised, light settings) to 31 s (18 atoms, 80 k-points, spin-polarised, light settings) on 16 vCPUs (AMD EPYC), summing to 2.6 min.", "r²SCAN+rVV10 relaxation (9 atoms, 160 k-points, 5 steps): 9 s on 16 vCPUs (AMD EPYC).", "r²SCAN+rVV10 single point with band energies, 3 runs (9 atoms, 192 k-points): from 9 s to 10 s (both of those: bands at 27 k-points) on 16 vCPUs (AMD EPYC), summing to 29 s.", "Together these used 57 vCPU-minutes."]}}